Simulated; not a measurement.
{"material": "Nb4CoP", "space_group": "P4/mcc (124)", "method": "Plane-wave PAW DFT in our DFT code, on a perfect, fully ordered crystal, which may really be disordered, or stable only at another pressure or temperature. The main method, r²SCAN, relaxed it at 0 K within its space group, and searched its primitive cell for a lower electronic or magnetic state. Its Fermi surface is in r²SCAN, PBEsol, LAK (the meta-GGA of Lebeda, Aschebrock and Kümmel), HSE06 and r²SCAN with spin–orbit coupling, all from that structure and any moments, with no further search. Spin–orbit coupling is left out unless it's named. The interpolated bands were cut into sheets at a row of energies, for a thermal mean at 295 K, and Chambers's formula was summed over the electrons' semiclassical orbits on them, without magnetic breakdown. Except in any section on phonons, the scattering isn't calculated. Every state is assumed to have either the same mean free path λ or the same relaxation time, whose size then cancels from the weak-field Hall coefficient. In r²SCAN, PBEsol, LAK, HSE06 and r²SCAN with spin–orbit coupling the sheets are the program's coarser ones, since the run with the usual ones failed. The Hall tensors for assumed scattering in r²SCAN, PBEsol, LAK, HSE06 and r²SCAN with spin–orbit coupling, at 295 K, and any bands' parts of them, come instead from further runs, in which our own code summed the weak-field limit of Chambers's formula over the sheets' triangles, with no orbits. Those sheets were cut at the usual accuracy.", "definitions": "The Hall tensor R is that of E = (R B) × J, and is negative for electrons. Its mean is a third of its trace. The Hall density is 1/|eR|, from that mean, and counts the carriers only for a single round pocket. ρλ is the resistivity times an equal path, and its mean is that of the mean conductivity. The Hall mobility is the size of the mean R over the mean resistivity, so in an anisotropic metal it mixes directions. It's left out where the anisotropy is extreme, or puts it above the mobility for every choice of axes. The ballistic conductance is per area of the named plane. x lies along a, y in the plane of a and b, and z at right angles to both.", "tests": "Our tests, as shares of a Hall tensor's largest component (or of 0.5e-10 m³/C, if that is more), for assumed scattering: in the main method, finer meshes and sheets moved about 4,000 metals' tensors at 0 K by a median 0.3%, about one in 100 by over 10%, and the worst by 56%. Our own sum over the triangles stands in for the orbits where the usual sheets failed, where ρλ differs over tenfold between directions, or where the tensors at 0 and 295 K lie very far apart. In PBEsol, VASP with BoltzTraP2 repeated 131 cells of up to 8 atoms within a median 2.5% for equal paths and 5% for equal times, though a tenth were over about 20% off, and the worst 73%. The finer settings moved the mean transverse magnetoresistance at 100 T nm by a median 0.3% of itself and up to 20%, where it's over 0.001%. HSE06's k-mesh is twice as coarse as the others', and neither it nor the phonons' meshes were tested.", "lab_check": "Our Hall coefficients missed their lab check, which was fixed beforehand for equal paths. In 15 nonmagnetic compounds at room temperature, two of them silicides and none an aluminide, the main method's differed from the measured ones by a median 59%, with one sign wrong, and 5 of 14 elements' signs were wrong too. For equal times the compounds' differed by 57%, with no sign wrong. With the phonons' own scattering they differed by 39%, with no sign wrong, in the 14 that gave a value. Most of the measurements are of films or were read off figures, and three doubtful ones were left out. Other studies of three of our worst misses, which we looked for only afterwards, differ from those used by up to tenfold and lie nearer to ours, so these figures may overstate our errors up to twofold.", "doubts": ["Some of these results are doubtful; see the notes after them."], "with_the_phonons'_scattering": "Its phonons weren't calculated, so its stability is unchecked too.", "Hall_coefficient_at_295_K_for_assumed_scattering_1e-10_m3_C": {"r²SCAN": {"equal_mean_free_paths": {"field along a": 0.052, "field along c": 3.36, "mean": 1.16}, "equal_relaxation_times": {"field along a": -6.81, "field along c": -1.16, "mean": -4.92}}, "PBEsol": {"equal_mean_free_paths": {"field along a": 1.23, "field along c": 2.19, "mean": 1.55}, "equal_relaxation_times": {"field along a": -2.43, "field along c": 1.28, "mean": -1.19}}, "LAK": {"equal_mean_free_paths": {"field along a": -2.52, "field along c": 4.23, "mean": -0.273}, "equal_relaxation_times": {"field along a": -13.0, "field along c": -4.4, "mean": -10.1}}, "HSE06": {"equal_mean_free_paths": {"field along a": -10.1, "field along c": 5.86, "mean": -4.81}, "equal_relaxation_times": {"field along a": -27.7, "field along c": -25.8, "mean": -27.0}}, "r²SCAN with spin–orbit coupling": {"equal_mean_free_paths": {"field along a": -0.878, "field along c": 4.07, "mean": 0.773}, "equal_relaxation_times": {"field along a": -8.12, "field along c": -1.17, "mean": -5.8}}}, "its_mean_for_equal_paths": {"sign": "The methods disagree on its sign.", "range_across_methods_1e-10_m3_C": 6.36, "as_percent_of_their_mean_size": 370.0, "equal_times_give_the_opposite_sign_in": ["r²SCAN", "PBEsol", "r²SCAN with spin–orbit coupling"]}, "from_that_mean": {"HSE06": {"sign": "as of electrons", "Hall_density_1e22_per_cm3": 1.3, "Hall_density_per_atom": 0.203, "Hall_mobility_for_each_nm_of_path_cm2_V_s": 1.34}}, "by_band_in_r²SCAN_for_equal_paths": {"about": "The bands near the Fermi level, upwards in energy, but for those with next to no part. Two that a screw axis sticks together on a face of the zone count as one.", "bands": [{"percent_of_the_conductivity": 0.1, "part_of_the_mean_Hall_coefficient_1e-10_m3_C": 0.031}, {"percent_of_the_conductivity": 4.6, "part_of_the_mean_Hall_coefficient_1e-10_m3_C": 2.44}, {"percent_of_the_conductivity": 47.0, "part_of_the_mean_Hall_coefficient_1e-10_m3_C": 6.7}, {"percent_of_the_conductivity": 43.0, "part_of_the_mean_Hall_coefficient_1e-10_m3_C": -6.47}, {"percent_of_the_conductivity": 5.2, "part_of_the_mean_Hall_coefficient_1e-10_m3_C": -1.44}, {"percent_of_the_conductivity": 0.1, "part_of_the_mean_Hall_coefficient_1e-10_m3_C": -0.06}, {"percent_of_the_conductivity": 0.1, "part_of_the_mean_Hall_coefficient_1e-10_m3_C": -0.045}]}, "magnetoresistance": {"about": "The rise of the resistivity in a field, in % and to no finer than 0.001, for equal paths. It depends only on the field times the path. A mean is over fields and currents along x, y and z. These values have no lab check.", "transverse_mean": {"r²SCAN": {"100 T nm": 4.4, "1000 T nm": 100.0}, "PBEsol": {"100 T nm": 4.6, "1000 T nm": 100.0}, "LAK": {"100 T nm": 4.3, "1000 T nm": 110.0}, "HSE06": {"100 T nm": 5.5, "1000 T nm": 130.0}, "r²SCAN with spin–orbit coupling": {"100 T nm": 3.9, "1000 T nm": 100.0}}, "longitudinal_mean": {"r²SCAN": {"100 T nm": 1.9, "1000 T nm": 24.0}, "PBEsol": {"100 T nm": 2.2, "1000 T nm": 26.0}, "LAK": {"100 T nm": 1.7, "1000 T nm": 21.0}, "HSE06": {"100 T nm": 2.3, "1000 T nm": 26.0}, "r²SCAN with spin–orbit coupling": {"100 T nm": 1.6, "1000 T nm": 22.0}}, "in_r²SCAN_at_100_T_nm": {"field along x": {"current along x": 2.0, "current along y": 4.2, "current along z": 4.3}, "field along y": {"current along x": 4.2, "current along y": 2.0, "current along z": 4.3}, "field along z": {"current along x": 4.8, "current along y": 4.8, "current along z": 1.9}}}, "Fermi_surface": {"r²SCAN": {"rho_lambda_1e-16_ohm_m2": {"along a": 21.5, "along c": 17.5, "mean": 20.0}, "mean_speed_1e5_m_s": 2.35, "ballistic_conductance_1e15_S_m2": {"(001)": 0.397, "(100)": 0.347, "(110)": 0.359, "(101)": 0.39, "(111)": 0.386}}, "PBEsol": {"rho_lambda_1e-16_ohm_m2": {"along a": 18.3, "along c": 14.7, "mean": 16.9}, "mean_speed_1e5_m_s": 2.27, "ballistic_conductance_1e15_S_m2": {"(001)": 0.466, "(100)": 0.41, "(110)": 0.415, "(101)": 0.464, "(111)": 0.457}}, "LAK": {"rho_lambda_1e-16_ohm_m2": {"along a": 25.3, "along c": 22.0, "mean": 24.1}, "mean_speed_1e5_m_s": 2.48, "ballistic_conductance_1e15_S_m2": {"(001)": 0.324, "(100)": 0.288, "(110)": 0.307, "(101)": 0.318, "(111)": 0.319}}, "HSE06": {"rho_lambda_1e-16_ohm_m2": {"along a": 39.7, "along c": 30.1, "mean": 35.9}, "mean_speed_1e5_m_s": 3.19, "ballistic_conductance_1e15_S_m2": {"(001)": 0.231, "(100)": 0.191, "(110)": 0.199, "(101)": 0.219, "(111)": 0.215}}, "r²SCAN with spin–orbit coupling": {"rho_lambda_1e-16_ohm_m2": {"along a": 23.2, "along c": 19.3, "mean": 21.7}, "mean_speed_1e5_m_s": 2.26, "ballistic_conductance_1e15_S_m2": {"(001)": 0.362, "(100)": 0.32, "(110)": 0.331, "(101)": 0.358, "(111)": 0.355}}}, "at_0_K": {"Hall_coefficient_1e-10_m3_C": {"r²SCAN": {"equal_mean_free_paths": {"field along a": -2.23, "field along c": 3.03, "mean": -0.475}, "equal_relaxation_times": {"field along a": -9.52, "field along c": -1.24, "mean": -6.76}}}, "largest_change_of_a_component_with_finer_meshes_and_sheets_in_r²SCAN": {"equal_mean_free_paths": {"1e-10_m3_C": 0.021, "percent_of_the_largest_component": 0.7}, "equal_relaxation_times": {"1e-10_m3_C": 0.011, "percent_of_the_largest_component": 0.1}}}, "copper_calculated_likewise": {"Hall_coefficient_at_295_K_1e-10_m3_C": {"with_the_phonons'_scattering": {"r²SCAN": -0.399, "PBEsol": -0.389, "RPBE": -0.477}, "equal_mean_free_paths": {"r²SCAN": -0.357, "PBEsol": -0.358, "LAK": -0.35, "HSE06": -0.375}, "equal_relaxation_times": {"r²SCAN": -0.452, "PBEsol": -0.453, "LAK": -0.444, "HSE06": -0.472}}, "transverse_magnetoresistance_at_100_T_nm_percent": {"r²SCAN": 0.027, "PBEsol": 0.027, "LAK": 0.027, "HSE06": 0.028}}, "structure_in_r²SCAN": {"conventional_cell": {"lengths_A": [6.1197, 6.1197, 5.0015], "angles_deg": [90.0, 90.0, 90.0]}, "primitive_vectors_A": [[6.1197, 0.0, 0.0], [0.0, 6.1197, 0.0], [0.0, 0.0, 5.0015]], "fractional_sites": [["Nb", 0.158, 0.3338, 0.0], ["Nb", 0.842, 0.6662, 0.0], ["Nb", 0.6662, 0.158, 0.0], ["Nb", 0.3338, 0.842, 0.0], ["Nb", 0.842, 0.3338, 0.5], ["Nb", 0.158, 0.6662, 0.5], ["Nb", 0.3338, 0.158, 0.5], ["Nb", 0.6662, 0.842, 0.5], ["Co", 0.0, 0.0, 0.25], ["Co", 0.0, 0.0, 0.75], ["P", 0.5, 0.5, 0.25], ["P", 0.5, 0.5, 0.75]]}, "notes_on_the_results": {"doubts": ["In HSE06 the program warned of a possible lower state, with a gap or unpaired spins, though true metals can get that warning too. None was searched for.", "The mean Hall coefficient's sign depends on the scattering: r²SCAN's for equal paths is the opposite of that for equal times, and so may be wrong.", "In r²SCAN its bands' parts of the mean Hall coefficient for equal paths nearly cancel, so unequal scattering could change even its sign."]}, "run_times": ["r²SCAN relaxation of the crystal, with a search for lower electronic states, in our DFT code (12 atoms): 92 s on 32 vCPUs (AMD EPYC).", "r²SCAN Fermi sheets at 295 K, with their orbits in a magnetic field, in our DFT code, in which at least one calculation stopped for want of memory: 82 s on 16 vCPUs (AMD EPYC).", "r²SCAN Fermi sheets at 295 K, with their orbits in a magnetic field, in our DFT code (12 atoms): 151 s on 16 vCPUs (Intel Xeon).", "r²SCAN Fermi sheets at 0 K, with their orbits in a magnetic field, in our DFT code, 2 runs (12 atoms): 68 to 108 s each on 16 vCPUs (AMD EPYC 9755, Intel Xeon).", "PBEsol Fermi sheets at 295 K, with their orbits in a magnetic field, in our DFT code, in which at least one calculation stopped for want of memory: 165 s on 16 vCPUs (AMD EPYC 9755).", "PBEsol Fermi sheets at 295 K, with their orbits in a magnetic field, in our DFT code (12 atoms): 100 s on 16 vCPUs (AMD EPYC 9755).", "LAK Fermi sheets at 295 K, with their orbits in a magnetic field, in our DFT code, in which at least one calculation stopped for want of memory: 246 s on 16 vCPUs (AMD EPYC).", "LAK Fermi sheets at 295 K, with their orbits in a magnetic field, in our DFT code (12 atoms): 43 s on 16 vCPUs (AMD EPYC).", "HSE06 Fermi sheets at 295 K, with their orbits in a magnetic field, in our DFT code, in which at least one calculation stopped for want of memory: 183 s on 16 vCPUs (Intel Xeon).", "HSE06 Fermi sheets at 295 K, with their orbits in a magnetic field, in our DFT code (12 atoms): 49 s on 16 vCPUs (AMD EPYC).", "r²SCAN with spin–orbit coupling Fermi sheets at 295 K, with their orbits in a magnetic field, in our DFT code, in which at least one calculation stopped for want of memory: 314 s on 16 vCPUs (Intel Xeon).", "r²SCAN with spin–orbit coupling Fermi sheets at 295 K, with their orbits in a magnetic field, in our DFT code (12 atoms): 175 s on 16 vCPUs (Intel Xeon).", "r²SCAN Fermi sheets at 295 K, for the sum over their triangles, in our DFT code (12 atoms): 322 s on 16 vCPUs (AMD EPYC).", "PBEsol Fermi sheets at 295 K, for the sum over their triangles, in our DFT code (12 atoms): 217 s on 16 vCPUs (AMD EPYC).", "LAK Fermi sheets at 295 K, for the sum over their triangles, in our DFT code (12 atoms): 384 s on 16 vCPUs (Intel Xeon).", "HSE06 Fermi sheets at 295 K, for the sum over their triangles, in our DFT code (12 atoms): 675 s on 16 vCPUs (Intel Xeon 6975P-C).", "r²SCAN with spin–orbit coupling Fermi sheets at 295 K, for the sum over their triangles, in our DFT code, in which at least one calculation stopped for want of memory: 141 s on 16 vCPUs (Intel Xeon 6975P-C).", "r²SCAN with spin–orbit coupling Fermi sheets at 295 K, for the sum over their triangles, in our DFT code (12 atoms): 383 s on 32 vCPUs (AMD EPYC)."]}